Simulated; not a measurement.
{"formula": "Au2In3", "space_group": "P6_3/mmc", "property": "plasma frequency and Fermi velocity", "method": {"name": "r²SCAN", "program": "The DFT code and BoltzTraP2 26.3.1", "known_error": "In our tests on 28 metals, its plasma frequencies missed the measured ones by 13% in the median and were mostly too high, most of all in the magnets Fe and FeSn, at 1.7 and 2.6 times the measured."}, "notes": ["BoltzTraP2 interpolated the bands from 1288 irreducible k-points. The sums over the Fermi surface are at 300 K, without spin–orbit coupling. The plasma frequency is Drude's, unscreened. All electrons are taken to have one mean free path λ, which isn't calculated. Correlations that make electrons heavier are left out."], "structure": {"cell": {"a": 4.462, "c": 13.434}, "sites": [["Au", "4f", "1/3", "2/3", 0.1454], ["In", "2b", 0, 0, 0.25], ["In", "4f", "1/3", "2/3", 0.5688]], "relaxed_in": "r²SCAN", "starting_structure": "a calculated one from the Alexandria database"}, "values": {"plasma_frequency_eV": 6.42, "rms_fermi_velocity_1e5_m_per_s": 9.86, "resistivity_times_mean_free_path_1e-16_ohm_m2": 12.5, "lowest_plasma_frequency_eV": 5.44, "highest_plasma_frequency_eV": 6.86, "resistivity_times_mean_free_path_along_best_axis_1e-16_ohm_m2": 11.5, "resistivity_times_mean_free_path_along_worst_axis_1e-16_ohm_m2": 15.2}, "ground_state": {"method": "r²SCAN", "program": "dft", "energy_above_hull_meV_per_atom": 2, "magnetic_order": "none"}, "notes_on_the_results": {"notes": ["The plasma frequency is 6.86 eV in the ab plane and 5.44 along c, with a root mean square of 6.42. On their own k-mesh, these sums have 0.38 states per eV and atom at the Fermi level.", "The resistivity times λ is 11.5 × 10⁻¹⁶ Ω m² in the ab plane and 15.2 along c, with a harmonic mean of 12.5."]}, "run_times": {"this_property": ["r²SCAN single point with band energies (10 atoms, 243 k-points, bands at 48 k-points): 17 s on 4 vCPUs (AMD EPYC).", "r²SCAN single point with band energies, 9 runs (10 atoms, 243 k-points): from 10 s (bands at 81 k-points) to 23 s (bands at 320 k-points) on 16 vCPUs (AMD EPYC), summing to 2.8 min.", "BoltzTraP2, band interpolation and Boltzmann transport, 5 runs (10 atoms, 8 bands): from 11 s (81 irreducible k-points) to 37 s (1,288 irreducible k-points) on 4 vCPUs, summing to 94 s.", "Together these used 53 vCPU-minutes."]}}